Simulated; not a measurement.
{"formula": "LaHBr2", "space_group": "P6_3/mmc", "property": "band gap under pressure", "method": {"name": "r²SCAN+rVV10, from cells of slightly less and more volume with the shape and atoms relaxed, at 0 K", "program": "dft", "known_error": "In our tests of r²SCAN on nine mostly stiff crystals without moments, the gap's dE/d ln V was on average 1.0 eV from the measured one and its dE/dP 7 meV per GPa, though a soft crystal's error per GPa can be many times that."}, "notes": ["Its molecules, chains or layers are only weakly bound to one another, so the modulus, and any slope per GPa, is rough.", "The remaining notes are on the crystal's structure and ground state.", "The gap of a halide in r²SCAN+rVV10 is typically 25 to 35% too narrow, by our tests."], "structure": {"cell": {"a": 4.096, "c": 13.96}, "sites": [["La", "2b", 0, 0, 0.25], ["H", "2c", "1/3", "2/3", 0.25], ["Br", "4f", "1/3", "2/3", 0.6103]], "relaxed_in": "r²SCAN+rVV10", "starting_structure": "a calculated one from the Materials Project"}, "values": {"gap_slope_with_pressure_meV_per_GPa": -69.9, "gap_slope_with_log_volume_eV": 1.49, "least_direct_gap_slope_with_log_volume_eV": 1.49, "hydrostatic_bulk_modulus_GPa": 21.3}, "ground_state": {"method": "r²SCAN+rVV10", "program": "dft", "energy_above_hull_meV_per_atom": 0, "band_gap_eV": 4.19, "magnetic_order": "none"}, "notes_on_the_results": {"notes": ["With 2% less and more volume (steps of 0.02 in ln V), and the shape and atoms relaxed, the pressure changes by +0.47 and −0.38 GPa, which is a bulk modulus of 21.3 GPa. Each 1% of volume changes a by 0.14% and c by 0.72%.", "The r²SCAN+rVV10 gap changes by −31 meV when squeezed and by +28 meV when stretched, so dE/d ln V is 1.49 eV and dE/dP is −69.9 meV per GPa.", "The gap stays direct, so the least direct gap has nearly the same slope."]}, "run_times": {"this_property": ["r²SCAN+rVV10 relaxation in a fixed cell, 5 runs (8 atoms, 243 k-points): from 5 s (1 step) to 11 s (3 steps) on 16 vCPUs (AMD EPYC), summing to 40 s.", "r²SCAN+rVV10 single point with band energies, 3 runs (8 atoms, 72 k-points): from 9 s (bands at 26 k-points) to 12 s (bands at 40 k-points) on 4 vCPUs (AMD EPYC), summing to 32 s.", "Together these used 13 vCPU-minutes."]}}